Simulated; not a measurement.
{"formula": "AcNiZn", "space_group": "P-6m2", "property": "optical response and colour of a metal", "method": {"name": "r²SCAN", "program": "dft", "known_error": "In our tests on 21 metals, its reflectance near 633 nm missed the measured one by 4 percentage points in the median, but by 19 to 28 in copper, TiN and AuAl₂, and in an earlier test by 38 in VN."}, "notes": ["The spectrum is that of independent particles, without local fields or spin–orbit coupling. The free electrons' damping isn't calculated, but taken as 0.1 eV. The transitions between bands are smeared by 0.1 eV, and their lifetimes, which would smooth peaks and dips, are left out.", "A reflectance is a flat surface's at normal incidence, and the colour is that of its mirror reflection in daylight. They and ε are means over polarisations. The film is free-standing and has that mean ε, and the sunlight is AM1.5G. The sphere is far smaller than the wavelength, and a value for a range is a mean over photon energy. The dip is the lowest clear local minimum from 390 to 750 nm, and its place is only rough.", "The lowest plasmon is taken as the first energy at which ε₁ rises through zero with an ε₂ under 2, or under 5 if that zero is sharp. The strongest peak of energy loss can lie far higher. Over 8 eV ε₁ often grazes zero, so the plasmon can be many eV wide, and another zero could have counted. Its energy hasn't been tested against measurement."], "values": {"unscreened_plasma_energy_of_free_electrons_eV": 4.81, "least_unscreened_plasma_energy_over_polarisations_eV": 4.05, "polarisation_of_plasmon_and_onset": "across c", "lowest_plasmon_eV": 11.71, "interband_onset_eV": null, "reflectance_percent": {"450 nm": 67, "550 nm": 62, "633 nm": 66, "650 nm": 66}, "permittivity_at_633_nm": {"ε1": -11, "ε2": 21}, "dip_in_reflectance": {"wavelength_nm": 530, "reflectance_percent": 62}, "interband_ε2": {"0.5 eV": 51, "0.75 eV": 51, "1 eV": 47, "1.25 eV": 41, "1.5 eV": 26, "2 eV": 20, "3 eV": 8.0, "5 eV": 3.5}, "plasmonic_quality_−ε1/ε2_at_633_nm": 0.55, "colour_CIELAB": {"L*": 84, "a*": 3, "b*": -3, "C*": 4}, "sunlight_absorbed_by_an_opaque_piece_percent": 32, "daylight_through_a_10_nm_film_percent": 23, "width_of_hyperbolic_range_eV": 0.0, "absorption_of_a_small_sphere_in_water_um2_per_um3": {"400 to 700 nm": 15, "700 to 1350 nm": 4.2}, "mean_interband_ε2_from_800_to_2500_nm": 45}, "structure": {"cell": {"a": 4.317, "c": 4.214}, "sites": [["Ac", "1a", 0, 0, 0], ["Ni", "1d", "1/3", "2/3", 0.5], ["Zn", "1f", "2/3", "1/3", 0.5]], "relaxed_in": "r²SCAN", "starting_structure": "a calculated one from the Open Quantum Materials Database"}, "ground_state": {"method": "r²SCAN", "program": "dft", "energy_above_hull_meV_per_atom": 32, "magnetic_order": "none"}, "notes_on_the_results": {"notes": ["The free electrons' plasma energy is 4.81 eV (5.2 across c and 4.0 along c). The plasmon is given for light polarised across c, where the crystal conducts best. With the transitions between bands, the lowest plasmon lies at 11.71 eV, where that polarisation's ε₁ rises through zero and ε₂, with the free electrons' part, is 0.85. By axis, the lowest plasmons are: none under 8 eV across c and 4.80 eV (a zero at 0.41 eV is too damped) along c.", "Up to 8 eV, the mean ε₂ of the transitions between bands has local peaks of 64 at 0.6 eV and 5.1 at 5.8 eV. For light polarised across c, the ε₂ of the transitions between bands is already over 1 at 0.3 eV, the lowest energy that is looked at, so no onset is given. A clear window, in which it stays under 1 just above the plasmon, is looked for only where the plasmon lies under 5 eV.", "At 633 nm, by axis, ε is −15 + 22i across c and −4.2 + 19i along c. Depending on the polarisation, it reflects 70% across c and 58% along c, a contrast of 13 points by the unrounded values.", "Between 0.5 and 5 eV, a small sphere of it in water absorbs with its most prominent peak at 4.56 eV, where its cross-section for each volume is 123 μm² per μm³ and ε is −2.3 + 3.1i for the polarisation that absorbs most. The sphere's plasmon needs ε₁ near −3.5 and a small ε₂.", "From 4.80 eV to 5.74 eV, ε₁ is negative for one polarisation and positive for another, and that is the widest of several such stretches. But to count as hyperbolic it has to be larger in size than ε₂ in both, and no such range is 0.05 eV wide. Within that stretch it comes nearest at 5.21 eV, where ε is −0.87 + 3.3i across c and 1.0 + 4.0i along c.", "The remaining notes are on the crystal's structure and ground state.", "The crystal lies 32 meV per atom above another structure of this formula, one built by analogy with a form of AcNiIn, in space group C2/m."]}, "run_times": {"this_property": ["r²SCAN single point with independent-particle optics (3 atoms, 10×10×10 k-mesh, 37 empty bands, k·p interpolation between the k-points): 8.3 min on 4 vCPUs (Intel Xeon)."]}}